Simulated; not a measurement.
{"formula": "Rb2KLuBr6", "space_group": "Fm-3m", "property": "effective masses", "method": {"name": "r²SCAN+rVV10 without spin–orbit coupling or phonons, as the bare bands' conductivity masses, averaged over each edge's carriers at 300 K", "program": "The DFT code and BoltzTraP2 26.3.1", "known_error": "In our tests against HSE06 with spin–orbit coupling, r²SCAN's mean masses were 8% off for the electrons of 12 semiconductors and 13% off for the holes of nine, which were mostly too light."}, "notes": ["The distance to the next band is the least at one k-point, among the states within 0.1 eV of the edge.", "Spin–orbit coupling splits a degenerate valence top, and in our tests on nine cubic crystals made the holes' density-of-states mass 1.8 times lighter.", "The remaining notes are on the crystal's structure and ground state.", "The gap of a halide in r²SCAN+rVV10 is typically 25 to 35% too narrow, by our tests."], "structure": {"cell": {"a": 11.483}, "sites": [["Rb", "8c", 0.25, 0.25, 0.25], ["K", "4a", 0, 0, 0], ["Lu", "4b", 0.5, 0.5, 0.5], ["Br", "24e", 0.2641, 0, 0]], "relaxed_in": "r²SCAN+rVV10", "starting_structure": "a calculated one from the Alexandria database"}, "values": {"electron_mass_mₑ": 0.4, "electron_density_of_states_mass_mₑ": 0.39, "effective_density_of_conduction_states_at_300_K_per_cm3": 6.1e+18, "conduction_bottom_at": "Γ", "distance_to_the_next_conduction_band_eV": 0.4, "hole_mass_mₑ": 2.2, "hole_density_of_states_mass_mₑ": 8.2, "effective_density_of_valence_states_at_300_K_per_cm3": 5.9e+20, "valence_top_at": "Γ", "distance_to_the_next_valence_band_eV": 0.0}, "ground_state": {"method": "r²SCAN+rVV10", "program": "dft", "energy_above_hull_meV_per_atom": 58, "magnetic_order": "none"}, "notes_on_the_results": {"notes": ["Three bands meet at the valence top, to within 5 meV."]}, "run_times": {"this_property": ["r²SCAN+rVV10 single point with band energies, 2 runs (10 atoms, 3×3×3 k-mesh): 12 s (bands at 10 k-points) and 16 s (bands at 39 k-points) on 4 vCPUs (Intel Xeon).", "r²SCAN+rVV10 single point with band energies, 4 runs (10 atoms, 3×3×3 k-mesh): from 7 s (bands at 61 k-points) to 31 s (bands at 320 k-points) on 16 vCPUs (Intel Xeon), summing to 68 s.", "BoltzTraP2, band interpolation and Boltzmann transport (10 atoms, 10 bands, 219 irreducible k-points): 12 s on 4 vCPUs (Intel Xeon).", "Together these used 21 vCPU-minutes."]}}